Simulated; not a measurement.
{"formula": "Ca2OClF", "space_group": "C2/m", "property": "Bader charges", "method": {"name": "r²SCAN, with Bader's analysis of the density", "program": "our DFT code", "known_error": "In our tests on over 100 crystals, our DFT code's and VASP's mean charges of an element differed by 0.01 e in the median, and by about 0.3 e at most, in perchlorates, where our DFT code's match a calculation with all the electrons."}, "notes": ["A Bader charge is not an oxidation state: in a salt it's usually smaller, and in an alloy it also counts how the atoms share the space.", "Our own script averages the atoms' charges, and gives any maximum of the density on a bond between two like atoms of a non-metal or metalloid to those atoms.", "The remaining notes are on the crystal's structure and ground state.", "The gap in r²SCAN is typically 20 to 30% too narrow, by our tests."], "values": {"mean_charges_e": {"Ca": 1.59, "O": -1.47, "Cl": -0.84, "F": -0.86}, "mean_basin_volumes_Å3": {"Ca": 13.0, "O": 19.1, "Cl": 32.9, "F": 15.0}}, "structure": {"cell": {"a": 13.116, "b": 3.865, "c": 9.408, "beta": 128.79}, "sites": [["Ca", "4i", 0.069, 0, 0.3128], ["Ca", "4i", 0.3182, 0, 0.9368], ["O", "4i", 0.1339, 0, 0.9101], ["Cl", "4i", 0.3259, 0, 0.3995], ["F", "4i", 0.4288, 0, 0.8121]], "relaxed_in": "r²SCAN", "starting_structure": "a calculated one from the Alexandria database"}, "ground_state": {"method": "r²SCAN", "program": "our DFT code", "energy_above_hull_meV_per_atom": 67, "magnetic_order": "none"}, "run_times": {"this_property": ["Our DFT code, r²SCAN single point with Bader charges (10 atoms, 225 k-points): 20 s on 4 vCPUs (Intel Xeon)."]}}